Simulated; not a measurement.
{"formula": "Sr3AgBi3", "space_group": "C2/m", "property": "Bader charges", "method": {"name": "r²SCAN+rVV10, with Bader's analysis of the density", "program": "our DFT code", "known_error": "In our tests on over 100 crystals, our DFT code's and VASP's mean charges of an element differed by 0.01 e in the median, and by about 0.3 e at most, in perchlorates, where our DFT code's match a calculation with all the electrons."}, "notes": ["Sites are numbered by element in the order of the structure's list, and are given only where an element's atoms differ by 0.05 e or more.", "A Bader charge is not an oxidation state: in a salt it's usually smaller, and in an alloy it also counts how the atoms share the space.", "Our own script averages the atoms' charges, and gives any maximum of the density on a bond between two like atoms of a non-metal or metalloid to those atoms.", "Electrons between the atoms, as in an electride, count as an atom's unless the density has a maximum there.", "The values leave out spin–orbit coupling."], "structure": {"cell": {"a": 12.525, "b": 4.802, "c": 15.942, "beta": 103.76}, "sites": [["Sr", "4i", 0.0469, 0, 0.3959], ["Sr", "4i", 0.0776, 0, 0.9162], ["Sr", "4i", 0.2448, 0, 0.2274], ["Ag", "4i", 0.2724, 0, 0.6107], ["Bi", "4i", 0.3489, 0, 0.9193], ["Bi", "4i", 0.3523, 0, 0.4381], ["Bi", "4i", 0.4694, 0, 0.7626]], "relaxed_in": "r²SCAN+rVV10", "starting_structure": "a calculated one from the Alexandria database"}, "values": {"mean_charges_e": {"Sr": 1.37, "Ag": -0.41, "Bi": -1.23}, "charges_of_unlike_sites_e": {"Bi1": -1.45, "Bi2": -1.0, "Bi3": -1.24}, "mean_basin_volumes_Å3": {"Sr": 21.7, "Ag": 26.6, "Bi": 47.0}}, "ground_state": {"method": "r²SCAN+rVV10", "program": "our DFT code", "energy_above_hull_meV_per_atom": 70, "magnetic_order": "none"}, "notes_on_the_results": {"notes": ["The remaining notes are on the crystal's structure and ground state.", "Spin–orbit coupling takes the ground state's density of states at the Fermi level from 0.11 to 0.21 per eV per atom."]}, "run_times": {"this_property": ["Our DFT code, r²SCAN+rVV10 single point with Bader charges (14 atoms, 200 k-points): 24 s on 16 vCPUs (Intel Xeon)."]}}